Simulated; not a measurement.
{"material": "amorphous Ga₀.₉Ta₀.₁O₁.₆ on monolayer MoSe₂", "family": "amorphous insulators on monolayer channels", "design": {"channel": "MoSe2", "host": "Ga", "guest": "Ta", "share": 0.1, "nitrogen": 0}, "what": "one periodic stack of amorphous Ga₀.₉Ta₀.₁O₁.₆ and monolayer MoSe₂, with two interfaces", "formula": "Ga49Mo12Ta5H8O90Se24", "method": "A stack is periodic, with one perfect trigonal prismatic sheet of 12 formula units between the two faces of a film of the insulator. The film was melted and quenched alone by the learned potential PET-MAD, with every mass set to 25 u, and four hydrogens on each face, which extra anions balance (two H₂O in an oxide). Restraints kept it within 21 Å, the anions apart, and each hydrogen on an anion near its face. That potential, with D3's dispersion, laid the sheet on the film and set the stack's height. Then r²SCAN+rVV10 relaxed its atoms for up to about eight steps at Γ, and r²SCAN at one other k-point lined up the sheet and the film's middle by the potentials at their atoms. The insulator's edges are medians over 6 cells of the glass alone, which PET-MAD quenched and r²SCAN relaxed. They are from PBE0 with 1/ε∞ of exact exchange, in one snapshot of PET-MAD's zero-point and 300 K vibrations. The sheet is cut from the 2H crystal, as r²SCAN+rVV10 relaxes that. Its edges are the free sheet's in HSE06, each moved as spin–orbit coupling moves r²SCAN's. The code is our DFT code, but for the crystal, the spin–orbit shifts and the glass's ε∞, which are VASP's.", "check_against_measurements": {"summary": "This method failed its check, against 20 barriers for holes by photoemission on MoS₂ and WS₂ of one or more layers. A change of insulator was 1.31 eV off (root mean square), where 0.5 was allowed and predicting no change gives 1.28. The values were 1.0 eV off, and the worst, one each of TiO₂ and ZnO, 2.5 eV. Three changes of channel on silica were 0.95 eV off, against 0.57. Six conduction edges by internal photoemission were from 0.4 eV too low to 1.4 eV too high. These figures are from before hydrogen was tethered to the anions in the melt. The channel's gap, which the barrier for electrons subtracts, is unchecked, as are the density, the permittivity and the bonds.", "properties": {}}, "caveats": ["The barriers rest on the dipoles of the film's faces, which the potential and the assumed amount of hydrogen set, and the standard errors leave that out. The potential feels no long-range field, and nothing keeps a film unpolarised. So a stack's barriers are for the film's middle, between faces whose own can differ by 2 eV. An insulator that is grown on a sheet may meet it quite differently, and its screening of the sheet's gap isn't included.", "A stack has a gap if r²SCAN gives it over 0.3 eV at its one k-point. The others are averaged in, and the mean is unsound if they are the majority.", "By our own rule, a cell is partly crystallised if its cations' strongest Bragg peak is over half a perfect crystal's. Glassy ones have 0.15 to 0.4 of it, and some lie between.", "The hybrid's gaps of these glasses can miss those of real films by about 2 eV either way. Silica's is 9.9 eV against a measured 8.9 (Afanas'ev and Stesmans, 2000).", "The quick quench leaves defects in some films, such as molecules of water, or silicon with under four anions."], "this_stack": {"electron_barrier_ev": 0.177, "hole_barrier_ev": 3.022, "r2scan_gap_at_one_k_point_ev": 1.809}, "mean_of_all_stacks": {"electron_barrier_ev": 0.039, "hole_barrier_ev": 3.161, "percent_with_a_gap": 100.0}, "partly_crystallised": false, "strongest_bragg_peak_of_the_cations": 0.235, "closest_pair_across_without_hydrogen": {"atoms": "Se–O", "angstrom": 2.93}, "hydrogens_on_no_anion": 0, "oxygens_with_two_or_more_hydrogens": 2, "quench_ps": 15.3, "structure_from_learned_potential": {"lattice_angstrom": [[11.46, 0.0, 0.0], [-5.73, 9.924, 0.0], [0.0, 0.0, 24.96]], "sites_fractional": [["Mo", 0.1537, 0.6304, 0.0672], ["Se", 0.821, 0.2974, 0.0009], ["Se", 0.8206, 0.2978, 0.1339], ["Mo", 0.3231, 0.9645, 0.0689], ["Se", 0.9875, 0.6316, 0.0011], ["Se", 0.9859, 0.6283, 0.1336], ["Mo", 0.1553, 0.1304, 0.0682], ["Se", 0.8223, 0.798, 0.0014], ["Se", 0.8193, 0.797, 0.1342], ["Mo", 0.3212, 0.4638, 0.067], ["Se", 0.9888, 0.1312, 0.0022], ["Se", 0.987, 0.1306, 0.1341], ["Mo", 0.4873, 0.7974, 0.0669], ["Se", 0.1538, 0.4637, 0.0008], ["Se", 0.1544, 0.4638, 0.1336], ["Mo", 0.4879, 0.2976, 0.0677], ["Se", 0.1572, 0.9627, 0.0039], ["Se", 0.1546, 0.9636, 0.1349], ["Mo", 0.6538, 0.6305, 0.0673], ["Se", 0.3208, 0.2957, 0.0011], ["Se", 0.3209, 0.2984, 0.1336], ["Mo", 0.8203, 0.9637, 0.0676], ["Se", 0.4877, 0.6308, 0.0006], ["Se", 0.4869, 0.631, 0.1328], ["Mo", 0.6547, 0.1314, 0.0675], ["Se", 0.3209, 0.7986, 0.001], ["Se", 0.32, 0.7957, 0.1333], ["Mo", 0.8201, 0.4633, 0.0672], ["Se", 0.488, 0.1306, 0.0017], ["Se", 0.4899, 0.1328, 0.1346], ["Mo", 0.9873, 0.7966, 0.0685], ["Se", 0.6535, 0.4635, 0.0008], ["Se", 0.6546, 0.465, 0.1336], ["Mo", 0.987, 0.2977, 0.0678], ["Se", 0.6547, 0.9648, 0.0007], ["Se", 0.6535, 0.9637, 0.1332], ["O", 0.6345, 0.8073, 0.5951], ["Ga", 0.0525, 0.5838, 0.4961], ["O", 0.7965, 0.2063, 0.3463], ["O", 0.9362, 0.1469, 0.4358], ["O", 0.448, 0.7961, 0.2399], ["O", 0.0207, 0.8331, 0.3205], ["O", 0.6679, 0.6311, 0.6817], ["O", 0.6657, 0.939, 0.8277], ["O", 0.48, 0.7104, 0.3362], ["O", 0.6779, 0.1945, 0.8185], ["O", 0.0533, 0.4116, 0.6533], ["O", 0.2395, 0.564, 0.2721], ["O", 0.0058, 0.6015, 0.5685], ["O", 0.4639, 0.4484, 0.3371], ["Ga", 0.069, 0.8898, 0.73], ["Ga", 0.6635, 0.597, 0.3125], ["O", 0.4254, 0.0808, 0.6503], ["O", 0.7139, 0.7699, 0.4835], ["Ga", 0.5799, 0.6939, 0.5322], ["O", 0.173, 0.5896, 0.7399], ["Ga", 0.6028, 0.4498, 0.6894], ["O", 0.6946, 0.5177, 0.4854], ["Ga", 0.7877, 0.1169, 0.8231], ["Ga", 0.0185, 0.1192, 0.8802], ["Ga", 0.1193, 0.5397, 0.3695], ["O", 0.4461, 0.5775, 0.4405], ["Ga", 0.9258, 0.1933, 0.5046], ["O", 0.1896, 0.2872, 0.607], ["O", 0.76, 0.0213, 0.5136], ["O", 0.1519, 0.1915, 0.824], ["O", 0.539, 0.5412, 0.5733], ["O", 0.4162, 0.6887, 0.5257], ["O", 0.2081, 0.855, 0.7173], ["O", 0.1943, 0.7723, 0.4952], ["Ga", 0.7148, 0.2876, 0.7546], ["Ga", 0.3648, 0.8119, 0.508], ["Ga", 0.119, 0.5553, 0.6049], ["Ga", 0.7764, 0.3637, 0.3207], ["Ga", 0.1711, 0.9228, 0.2745], ["O", 0.4701, 0.3023, 0.4414], ["Ta", 0.2063, 0.1992, 0.5335], ["O", 0.9663, 0.5095, 0.3309], ["O", 0.4194, 0.982, 0.5364], ["Ga", 0.3921, 0.542, 0.2925], ["O", 0.6407, 0.2478, 0.2732], ["O", 0.4957, 0.1771, 0.757], ["Ga", 0.74, 0.9917, 0.5875], ["Ga", 0.1159, 0.3782, 0.2736], ["Ga", 0.2787, 0.7457, 0.2718], ["O", 0.5566, 0.6201, 0.2561], ["O", 0.1588, 0.5183, 0.5376], ["Ga", 0.5958, 0.1206, 0.5256], ["Ga", 0.1289, 0.88, 0.4646], ["O", 0.7812, 0.5396, 0.2884], ["Ga", 0.0594, 0.4055, 0.7337], ["O", 0.9067, 0.1808, 0.8785], ["O", 0.9227, 0.7218, 0.7616], ["O", 0.2318, 0.7248, 0.3466], ["O", 0.6556, 0.1614, 0.4552], ["O", 0.1092, 0.406, 0.8162], ["O", 0.9601, 0.0786, 0.3259], ["Ga", 0.4921, 0.1042, 0.3023], ["O", 0.6493, 0.0925, 0.5918], ["O", 0.9744, 0.614, 0.668], ["O", 0.683, 0.9229, 0.4023], ["Ga", 0.841, 0.1276, 0.2885], ["O", 0.2577, 0.9594, 0.4088], ["Ga", 0.613, 0.196, 0.6383], ["Ga", 0.3674, 0.152, 0.706], ["Ga", 0.282, 0.5251, 0.4865], ["O", 0.1889, 0.066, 0.4788], ["Ga", 0.2885, 0.3801, 0.6678], ["O", 0.8878, 0.44, 0.4673], ["O", 0.8785, 0.0937, 0.6364], ["O", 0.943, 0.8339, 0.6688], ["O", 0.63, 0.2976, 0.532], ["Ga", 0.076, 0.139, 0.7537], ["O", 0.9576, 0.9559, 0.7617], ["O", 0.9102, 0.8862, 0.4172], ["O", 0.6943, 0.983, 0.2636], ["O", 0.19, 0.0812, 0.7186], ["O", 0.0933, 0.0277, 0.9049], ["Ga", 0.6105, 0.8048, 0.2792], ["O", 0.9015, 0.1652, 0.7606], ["O", 0.7126, 0.8952, 0.7082], ["O", 0.8063, 0.6502, 0.5798], ["O", 0.384, 0.5636, 0.6662], ["O", 0.0178, 0.1159, 0.5408], ["Ga", 0.3472, 0.8743, 0.3858], ["O", 0.6959, 0.3695, 0.3832], ["O", 0.7598, 0.7895, 0.3062], ["Ga", 0.6716, 0.0788, 0.3924], ["O", 0.1834, 0.088, 0.2641], ["O", 0.2185, 0.2108, 0.3753], ["O", 0.4839, 0.9759, 0.8712], ["Ga", 0.6005, 0.8354, 0.7685], ["O", 0.9542, 0.2694, 0.2465], ["Ta", 0.9722, 0.7271, 0.6134], ["Ta", 0.4624, 0.1008, 0.83], ["O", 0.4678, 0.3077, 0.2438], ["O", 0.1137, 0.741, 0.2495], ["O", 0.5105, 0.0033, 0.3558], ["Ga", 0.3295, 0.2632, 0.3054], ["O", 0.418, 0.3335, 0.6908], ["Ga", 0.8996, 0.5649, 0.7351], ["Ga", 0.0152, 0.2636, 0.6097], ["O", 0.9073, 0.413, 0.7561], ["Ga", 0.5055, 0.4637, 0.411], ["Ga", 0.8039, 0.6907, 0.4472], ["O", 0.7075, 0.4432, 0.7424], ["Ta", 0.7064, 0.365, 0.4569], ["Ga", 0.8104, 0.9482, 0.4543], ["Ga", 0.3132, 0.0108, 0.5887], ["O", 0.3986, 0.169, 0.3395], ["O", 0.263, 0.7149, 0.6318], ["Ga", 0.0599, 0.2095, 0.38], ["O", 0.3339, 0.1747, 0.5708], ["O", 0.9721, 0.7157, 0.4613], ["Ga", 0.9086, 0.9001, 0.3439], ["Ga", 0.9649, 0.6541, 0.2967], ["O", 0.1519, 0.3088, 0.7209], ["Ga", 0.6629, 0.4741, 0.5639], ["O", 0.7044, 0.178, 0.6967], ["O", 0.1356, 0.8845, 0.5892], ["Ga", 0.3219, 0.1496, 0.4112], ["O", 0.2574, 0.3518, 0.4928], ["Ga", 0.5499, 0.6485, 0.6372], ["O", 0.2681, 0.3611, 0.267], ["Ga", 0.2316, 0.0977, 0.8567], ["O", 0.2756, 0.9926, 0.8149], ["O", 0.1072, 0.3755, 0.3502], ["O", 0.4315, 0.8299, 0.4381], ["Ga", 0.8071, 0.7884, 0.7252], ["O", 0.6789, 0.61, 0.3901], ["O", 0.6476, 0.3744, 0.631], ["O", 0.4184, 0.2031, 0.8749], ["Ga", 0.523, 0.748, 0.4068], ["O", 0.343, 0.9498, 0.2722], ["O", 0.66, 0.7107, 0.7807], ["Ga", 0.7969, 0.0795, 0.7015], ["Ta", 0.2815, 0.7463, 0.7058], ["O", 0.4492, 0.8226, 0.7408], ["O", 0.1618, 0.5505, 0.4398], ["O", 0.9209, 0.2922, 0.5569], ["H", 0.4921, 0.8909, 0.2311], ["H", 0.4895, 0.3874, 0.2232], ["H", 0.0992, 0.085, 0.273], ["H", 0.5545, 0.3043, 0.2525], ["H", 0.1584, 0.3572, 0.8194], ["H", 0.0311, 0.3558, 0.8393], ["H", 0.6983, 0.7264, 0.8162], ["H", 0.5496, 0.9467, 0.8598]]}, "structure_after_r2scan": {"lattice_angstrom": [[11.46, 0.0, 0.0], [-5.73, 9.924, 0.0], [0.0, 0.0, 24.96]], "sites_fractional": [["Mo", 0.12, 0.5736, 0.0689], ["Se", 0.7872, 0.2401, 0.0021], ["Se", 0.7871, 0.2398, 0.136], ["Mo", 0.2881, 0.9073, 0.0702], ["Se", 0.954, 0.5745, 0.0026], ["Se", 0.9535, 0.5717, 0.1363], ["Mo", 0.1215, 0.0742, 0.0696], ["Se", 0.7889, 0.7403, 0.0027], ["Se", 0.7865, 0.7403, 0.1363], ["Mo", 0.2876, 0.4071, 0.0686], ["Se", 0.9555, 0.0748, 0.0032], ["Se", 0.9537, 0.074, 0.136], ["Mo", 0.4537, 0.7399, 0.0685], ["Se", 0.12, 0.4066, 0.0022], ["Se", 0.1212, 0.4071, 0.1353], ["Mo", 0.4545, 0.2407, 0.0694], ["Se", 0.1214, 0.906, 0.0042], ["Se", 0.1212, 0.9083, 0.1368], ["Mo", 0.6209, 0.5743, 0.069], ["Se", 0.2881, 0.2399, 0.0027], ["Se", 0.2877, 0.2415, 0.1357], ["Mo", 0.7879, 0.9068, 0.0689], ["Se", 0.4543, 0.5736, 0.0019], ["Se", 0.4529, 0.5733, 0.1353], ["Mo", 0.6213, 0.0741, 0.0689], ["Se", 0.287, 0.7414, 0.0025], ["Se", 0.2864, 0.7385, 0.1351], ["Mo", 0.7881, 0.4065, 0.0689], ["Se", 0.4535, 0.0735, 0.0029], ["Se", 0.456, 0.0751, 0.1365], ["Mo", 0.9541, 0.7397, 0.0703], ["Se", 0.6208, 0.4068, 0.0025], ["Se", 0.6229, 0.4085, 0.1349], ["Mo", 0.9532, 0.2405, 0.0693], ["Se", 0.621, 0.9072, 0.0021], ["Se", 0.6213, 0.9062, 0.1346], ["O", 0.6433, 0.823, 0.5954], ["Ga", 0.0606, 0.5969, 0.496], ["O", 0.799, 0.2176, 0.346], ["O", 0.9426, 0.1581, 0.4352], ["O", 0.449, 0.8091, 0.2397], ["O", 0.0205, 0.843, 0.318], ["O", 0.6792, 0.6477, 0.6824], ["O", 0.6805, 0.9553, 0.8266], ["O", 0.4815, 0.7214, 0.3352], ["O", 0.6922, 0.2099, 0.8181], ["O", 0.0626, 0.4259, 0.6534], ["O", 0.2426, 0.5744, 0.2698], ["O", 0.0144, 0.6153, 0.5686], ["O", 0.4686, 0.4615, 0.3362], ["Ga", 0.083, 0.9058, 0.7305], ["Ga", 0.6655, 0.6093, 0.3118], ["O", 0.4376, 0.0971, 0.6501], ["O", 0.7224, 0.783, 0.4838], ["Ga", 0.5891, 0.7092, 0.5327], ["O", 0.185, 0.6046, 0.7388], ["Ga", 0.6152, 0.4665, 0.6892], ["O", 0.7028, 0.5303, 0.486], ["Ga", 0.8028, 0.1331, 0.8237], ["Ga", 0.03, 0.1282, 0.8829], ["Ga", 0.1209, 0.5497, 0.3691], ["O", 0.4494, 0.589, 0.4389], ["Ga", 0.9375, 0.2044, 0.5043], ["O", 0.1998, 0.3011, 0.6069], ["O", 0.7697, 0.0346, 0.5137], ["O", 0.1624, 0.2046, 0.8252], ["O", 0.5505, 0.5576, 0.574], ["O", 0.4266, 0.7042, 0.5243], ["O", 0.2219, 0.8708, 0.717], ["O", 0.2009, 0.7857, 0.4949], ["Ga", 0.7269, 0.3033, 0.7544], ["Ga", 0.3713, 0.8248, 0.5072], ["Ga", 0.1285, 0.5702, 0.6051], ["Ga", 0.7781, 0.3751, 0.3201], ["Ga", 0.1702, 0.9303, 0.2717], ["O", 0.4724, 0.3146, 0.441], ["Ta", 0.2159, 0.2126, 0.5333], ["O", 0.9676, 0.5207, 0.3308], ["O", 0.4281, 0.9947, 0.5364], ["Ga", 0.394, 0.5527, 0.2913], ["O", 0.642, 0.2585, 0.2731], ["O", 0.5109, 0.195, 0.7564], ["Ga", 0.7502, 0.0069, 0.5875], ["Ga", 0.1185, 0.3898, 0.2718], ["Ga", 0.2782, 0.7541, 0.2702], ["O", 0.5585, 0.632, 0.255], ["O", 0.1708, 0.5368, 0.5376], ["Ga", 0.6041, 0.1339, 0.5254], ["Ga", 0.1349, 0.8924, 0.4641], ["O", 0.7814, 0.5497, 0.2882], ["Ga", 0.0718, 0.4199, 0.7339], ["O", 0.9209, 0.1925, 0.8791], ["O", 0.9364, 0.7373, 0.7616], ["O", 0.2329, 0.7329, 0.3456], ["O", 0.6613, 0.1744, 0.4549], ["O", 0.1248, 0.4218, 0.8158], ["O", 0.9611, 0.0904, 0.3251], ["Ga", 0.4938, 0.1138, 0.3016], ["O", 0.6604, 0.1082, 0.5914], ["O", 0.986, 0.6292, 0.6679], ["O", 0.6847, 0.9342, 0.4031], ["Ga", 0.8421, 0.139, 0.2876], ["O", 0.2607, 0.97, 0.4077], ["Ga", 0.6256, 0.2119, 0.6383], ["Ga", 0.3804, 0.1679, 0.7061], ["Ga", 0.2895, 0.5388, 0.4855], ["O", 0.1968, 0.0791, 0.4784], ["Ga", 0.3004, 0.395, 0.6675], ["O", 0.8965, 0.4537, 0.467], ["O", 0.8891, 0.1095, 0.6362], ["O", 0.9563, 0.8496, 0.669], ["O", 0.6379, 0.3104, 0.5318], ["Ga", 0.0897, 0.1547, 0.7547], ["O", 0.9709, 0.9713, 0.7618], ["O", 0.9134, 0.897, 0.4154], ["O", 0.6951, 0.9948, 0.2629], ["O", 0.2029, 0.0973, 0.7186], ["O", 0.1121, 0.0431, 0.9065], ["Ga", 0.611, 0.8164, 0.2777], ["O", 0.9154, 0.1814, 0.7605], ["O", 0.7264, 0.9109, 0.7081], ["O", 0.8164, 0.6659, 0.5805], ["O", 0.3943, 0.5789, 0.6661], ["O", 0.0277, 0.1254, 0.5407], ["Ga", 0.3487, 0.8845, 0.3837], ["O", 0.7012, 0.3822, 0.3835], ["O", 0.7593, 0.8012, 0.3065], ["Ga", 0.6749, 0.0904, 0.3919], ["O", 0.1898, 0.0984, 0.2623], ["O", 0.2221, 0.2227, 0.3744], ["O", 0.4951, 0.9886, 0.8699], ["Ga", 0.6134, 0.8506, 0.768], ["O", 0.9549, 0.2816, 0.2463], ["Ta", 0.9829, 0.742, 0.6133], ["Ta", 0.4775, 0.1172, 0.8298], ["O", 0.4694, 0.3203, 0.244], ["O", 0.1133, 0.7478, 0.2481], ["O", 0.5135, 0.0157, 0.3559], ["Ga", 0.3321, 0.2738, 0.305], ["O", 0.4303, 0.3494, 0.6905], ["Ga", 0.9127, 0.5804, 0.7352], ["Ga", 0.0263, 0.2791, 0.6098], ["O", 0.9201, 0.4281, 0.7558], ["Ga", 0.5092, 0.4751, 0.4099], ["Ga", 0.8096, 0.7033, 0.4461], ["O", 0.7211, 0.4598, 0.7418], ["Ta", 0.715, 0.3785, 0.4568], ["Ga", 0.8153, 0.9598, 0.4532], ["Ga", 0.3237, 0.0252, 0.5889], ["O", 0.4032, 0.1814, 0.3393], ["O", 0.2728, 0.731, 0.6311], ["Ga", 0.0631, 0.2213, 0.3782], ["O", 0.3441, 0.1888, 0.5706], ["O", 0.9776, 0.7295, 0.4614], ["Ga", 0.912, 0.9127, 0.342], ["Ga", 0.9653, 0.6633, 0.2953], ["O", 0.1644, 0.3239, 0.7208], ["Ga", 0.6734, 0.489, 0.5636], ["O", 0.7175, 0.1937, 0.6965], ["O", 0.1456, 0.9, 0.5888], ["Ga", 0.3255, 0.1609, 0.4102], ["O", 0.2616, 0.3644, 0.493], ["Ga", 0.5616, 0.6654, 0.6378], ["O", 0.2699, 0.3708, 0.267], ["Ga", 0.2486, 0.1161, 0.8578], ["O", 0.2905, 0.0121, 0.8138], ["O", 0.1101, 0.3874, 0.349], ["O", 0.4312, 0.839, 0.4366], ["Ga", 0.8214, 0.8049, 0.7257], ["O", 0.6832, 0.6206, 0.39], ["O", 0.6593, 0.3902, 0.6308], ["O", 0.4358, 0.2196, 0.875], ["Ga", 0.5245, 0.7595, 0.4056], ["O", 0.3419, 0.9577, 0.274], ["O", 0.6748, 0.7278, 0.7811], ["Ga", 0.8097, 0.0953, 0.7017], ["Ta", 0.2942, 0.7612, 0.705], ["O", 0.4627, 0.8369, 0.7394], ["O", 0.1663, 0.5611, 0.4393], ["O", 0.935, 0.3071, 0.5558], ["H", 0.4912, 0.9028, 0.229], ["H", 0.4939, 0.405, 0.2266], ["H", 0.1055, 0.0992, 0.2634], ["H", 0.5553, 0.316, 0.2523], ["H", 0.1689, 0.3682, 0.8207], ["H", 0.0495, 0.3818, 0.8406], ["H", 0.7097, 0.7396, 0.8172], ["H", 0.5613, 0.9602, 0.8591]]}, "definitions": "The barrier for holes is the channel's valence edge less the insulator's, and that for electrons is the insulator's conduction edge less the channel's. By our own rule, the glass's valence edge passes over one filled level for every 20 anions, which in oxides usually puts it 0.2 to 0.7 eV under the highest, and with nitrogen can put it further. Its conduction edge passes over up to as many empty levels that are spread over fewer than ten atoms.", "run_times": ["r²SCAN and HSE06 on the channel in our DFT code, 2 runs (3 to 12 atoms): 10 to 58 s each on 16 vCPUs (AMD EPYC).", "melt, quench and vibrations of the glass with PET-MAD, 6 runs (120 atoms): 2,611 to 5,065 s each on 4 vCPUs (AMD EPYC).", "r²SCAN relaxation of the glass in our DFT code, 6 runs (120 atoms): 136 to 478 s each on 16 vCPUs (AMD EPYC, Intel Xeon).", "levels of the glass in our DFT code, once with HSE06 and twice with dielectric-dependent PBE0, 6 runs (120 atoms): 366 to 683 s each on 16 vCPUs (AMD EPYC).", "melt and quench of the film with PET-MAD, 16 runs (152 atoms): 1,790 to 2,991 s each on 4 vCPUs (AMD EPYC).", "relaxation of the sheet on the film with PET-MAD and D3, 16 runs (188 atoms): 511 to 848 s each on 4 vCPUs (AMD EPYC).", "r²SCAN+rVV10 relaxation of the stack in our DFT code, 16 runs (188 atoms): 92 to 250 s each on 16 vCPUs (AMD EPYC, Intel Xeon)."]}